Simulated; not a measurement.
{"step": "Pt(CH2CHCH2)2* + H* → Pt(CH2CHCH2)* + CH3CHCH2*", "face": "Pt(111)", "about": "Part of a network of reactions for the thermal atomic layer deposition of Pt on itself. The slab was cut from the crystal at rev-vdW-DF2's lattice (a = 3.954 Å), and is 6.8 Å thick, with its lowest 50% of atoms held. In rev-vdW-DF2's tests of this slab with Cl, CO and an adatom, a finer k-mesh than the energies' moved an energy of adsorption by up to 0.02 eV (1.5%), a wider cell (where the site was the same) by 0.03 eV (1.7%), and more held layers by 0.04 eV (2.7%), where the percentages are of those energies' mean size.", "method": "Plane-wave PAW DFT in our DFT code. rev-vdW-DF2 made the structures and vibrations, from starts that learned potentials proposed, and r²SCAN+rVV10, optB88-vdW and RPBE are single points on those structures. optB88-vdW is close kin to rev-vdW-DF2, so their agreement shows little, and RPBE has no dispersion, so it binds large fragments too weakly. A star marks what is adsorbed. Each fragment is alone in its cell on a clean face, where a film that grows is crowded and rough. Energies are electronic, with no zero-point energy unless they say so. The slab is Pt76, with its lowest 38 atoms held, in a cell of 1.29 nm² by 25 Å, with a dipole correction. Its k-mesh is 2×2 shifted for structures and 3×3 shifted for energies, which are extrapolated from a Gaussian smearing of 0.2 eV. Each energy had a search for lower electronic states. rev-vdW-DF2's also tested for a magnet, and the other methods have spin only where it found one. Wavenumbers are with the slab held still, so by the reduced mass the stretch of a bond to one of its atoms is too low, by up to about half where that atom is much the lighter. Reactants and products are each at their lowest found, and apart, from runs that aren't among those timed here. For a metal complex that any cycle doses, a whole silane, H2, O2, O3 and N2O, that is only among the forms in which it lands from the gas. Atoms count as bonded within 1.22 times the sum of their covalent radii plus 0.1 Å, and hollows of different stacking aren't told apart.", "search": "The learned potential PET-MAD began 64 scans, and refined the lowest, which it also tried at 24 other places. Another learned potential climbed from 32 copies of the lowest tops. DFT tried 1 of the lowest paths, and a lower one may exist. Moves between sites and conformers are taken to be faster than the step. One calculator jumped between all these structures, which is the likely cause of any warning on its trajectory's energy.", "known_errors": ["Against 15 barriers of small molecules on Ru, Rh, Ir and NiAl, derived from measurements (three are those of functionals that match molecular beams, one of them RPBE), the mean absolute error was 0.41 eV (46% of the mean size) in rev-vdW-DF2, 0.50 (55%) in r²SCAN+rVV10, 0.35 (39%) in optB88-vdW and 0.16 (18%) in RPBE. On average rev-vdW-DF2 put the 7 from the gas 0.56 eV (77%) too low, the 5 splittings on the surface 0.29 eV (31%) too low and the 3 recombinations 0.28 eV (22%) too high. In rev-vdW-DF2, 29 differences between them of over 0.2 eV (0.87 on average) were 58% off, and 86% had the right sign. So rev-vdW-DF2 missed our pass mark (0.2 eV and 25%, with differences under 50% off and 85% right in sign). RPBE met it. Trends between faces are barely tested. No measured case had a halogen, a precursor or a large ligand, or was on Mo or a silicide.", "In all 26 whole reactions that were checked against tabulated enthalpies (of metal halides, carbonyls and RuO₄), all four methods put the way from the gaseous precursor to the film too far uphill, by a mean 1.6 to 1.9 eV a molecule (47% to 57% of the mean size). Their spread doesn't show this error, and how it's shared among the steps is unknown.", "A random 162 steps were searched again on PET-MAD alone, about three times as hard and from another seed. In rev-vdW-DF2 its top was over 0.1 eV lower (about 14% of a typical barrier) in 24, and that much higher in 11. Only 10 of the lower ones were converged saddles that lead to the products, and those were at most 0.5 eV lower.", "As a test of the program alone, VASP made r²SCAN+rVV10 single points on the same structures for 1099 steps of smaller fragments without spin. Its barriers differed from our DFT code's by a mean 0.004 eV (0.6% of their mean size), and by at most 0.03."], "outcome": "The top is a saddle that was converged on DFT's forces, with a negative curvature along its mode. DFT relaxations from its two sides gave the structures before and after it. Those could stop at 0.05 eV/Å, so either may be a shelf and no true minimum. It's the highest point of a path of several stages, not all of which DFT followed.", "top_above_the_reactants_eV": {"rev-vdW-DF2": 1.02, "r²SCAN+rVV10": 1.16, "optB88-vdW": 1.02, "RPBE": 0.88, "range": "0.28 eV, 27% of their mean size (0.14 eV without RPBE)"}, "reaction_energy_eV": {"rev-vdW-DF2": -0.08, "r²SCAN+rVV10": -0.01, "optB88-vdW": -0.17, "RPBE": -0.37, "range": "0.36 eV, 229% of their mean size (0.16 eV without RPBE)", "signs": "too near zero to tell"}, "rates": {"about": "By transition-state theory, at kT/h over the highest in free energy of the top and the two sides, with no tunnelling, diffusion or count of equivalent paths. Where two fragments meet, a constant is per site, and is to be multiplied by both coverages. The adsorbate's atoms vibrate harmonically on a rigid slab, with imaginary modes and those under 50 cm⁻¹ raised to that, which understates the entropy of what is loosely bound.", "°C": [200, 300, 400], "forward": {"rev-vdW-DF2_zero_point_change_to_the_top_eV": 0.02, "rev-vdW-DF2_prefactor_over_the_top_at_300_°C_per_s": "5.3e+13", "log10_rate_constant_per_s": {"rev-vdW-DF2": [2.6, 4.6, 6.0], "r²SCAN+rVV10": [1.1, 3.4, 5.0], "optB88-vdW": [2.6, 4.6, 6.0], "RPBE": [4.1, 5.8, 7.1], "range": [3.0, 2.4, 2.1], "range_without_RPBE": [1.5, 1.2, 1.0]}}, "backward": {"rev-vdW-DF2_zero_point_change_to_the_top_eV": -0.14, "rev-vdW-DF2_prefactor_over_the_top_at_300_°C_per_s": "4.7e+12", "log10_rate_constant_per_s": {"rev-vdW-DF2": [2.3, 4.2, 5.5], "r²SCAN+rVV10": [1.7, 3.6, 5.0], "optB88-vdW": [1.4, 3.4, 4.8], "RPBE": [0.7, 2.8, 4.4], "range": [1.6, 1.4, 1.1], "range_without_RPBE": [0.9, 0.8, 0.7]}}}, "in_rev-vdW-DF2": {"apart": {"Pt(CH2CHCH2)2*": "Pt to 3 Pt; C to 1 Pt (×3)", "H*": "H to 3 Pt", "Pt(CH2CHCH2)*": "Pt to 3 Pt; C to 1 Pt", "CH3CHCH2*": "C to 1 Pt (×2)"}, "along_the_path": {"before": {"eV_against_the_top_on_the_structures_mesh": -0.72, "parting_Pt1–C10_Å": 2.16, "forming_C15–H18_Å": 2.54, "bonded": "Pt to 3 Pt; C to 1 Pt (×2); H to 2 Pt"}, "top": {"eV_against_the_top_on_the_structures_mesh": 0.0, "parting_Pt1–C10_Å": 2.16, "forming_C15–H18_Å": 1.48, "bonded": "Pt to 3 Pt; C to 1 Pt (×2); H to 1 Pt"}, "after": {"eV_against_the_top_on_the_structures_mesh": -0.87, "parting_Pt1–C10_Å": 2.18, "forming_C15–H18_Å": 1.1, "bonded": "Pt to 3 Pt; C to 1 Pt"}}, "at_the_top": {"bonds_to_the_slab_Å": {"Pt1–Pt(s)": [2.62, 2.62, 2.75], "C7–Pt(s)": [2.1], "C15–Pt(s)": [2.31], "H18–Pt(s)": [1.67]}, "own_bonds_Å": {"Pt1–C2": 2.17, "Pt1–C5": 2.29, "C2–C5": 1.41, "C5–C7": 1.48, "Pt1–C10": 2.16, "Pt1–C13": 2.28, "C10–C13": 1.41, "C13–C15": 1.48}, "bader_charge_e": 0.39, "bader_charges_e": {"Pt1": 0.18, "C2": -0.07, "C5": -0.03, "C7": -0.05, "C10": -0.08, "C13": -0.03, "C15": -0.09}, "work_function_eV": {"clean": 5.95, "with_it": 4.52}, "d_band_centre_of_the_bonded_atoms_when_clean_eV": -2.18, "largest_move_of_a_slab_atom_Å": 0.19, "wavenumbers_cm-1": "911i 65 74 90 101 111 127 149 181 228 263 318 331 399 404 417 420 520 575 711 720 762 772 889 894 904 944 953 965 1003 1030 1056 1093 1166 1176 1216 1225 1353 1361 1402 1406 1466 1470 1757 2936 2941 3005 3007 3012 3020 3036 3040 3096 3112", "structure_Å": "Pt1 0.00 0.00 2.08; C2 1.61 -0.43 3.48; H3 1.31 -0.03 4.45; H4 2.55 -0.04 3.08; C5 1.17 -1.71 3.07; H6 0.36 -2.18 3.62; C7 2.02 -2.64 2.28; H8 1.79 -3.68 2.56; H9 3.08 -2.42 2.44; C10 -1.17 0.27 3.88; H11 -0.77 1.13 4.41; H12 -1.21 -0.67 4.45; C13 -2.10 0.49 2.84; H14 -2.29 1.52 2.54; C15 -3.14 -0.48 2.44; H16 -3.10 -1.41 3.03; H17 -4.15 -0.07 2.50; H18 -2.87 -1.47 1.37; Pt(s) -0.66 -1.65 -0.03; Pt(s) -1.00 1.24 0.00; Pt(s) 1.61 0.09 0.02; Pt(s) 1.89 -2.69 0.19; Pt(s) -3.29 -0.44 0.13"}}, "run_times": ["a search for a fragment's poses with the learned potential PET-MAD (93 atoms): 1,245 s on 16 vCPUs (AMD EPYC).", "a search for a step's saddles with the learned potential PET-MAD (94 atoms): 6,903 s on 16 vCPUs (Intel Xeon).", "rev-vdW-DF2 search for a saddle and its ends in our DFT code, with the learned potential PET-MAD choosing the steps, 2 runs (94 atoms): 687 to 2,201 s each on 16 vCPUs (AMD EPYC).", "rev-vdW-DF2 relaxation of a slab in our DFT code (76 atoms): 85 s on 16 vCPUs (Intel Xeon).", "rev-vdW-DF2 single point on a slab in our DFT code, with a search for lower electronic states, 3 runs (76 to 94 atoms): 26 to 738 s each on 16 vCPUs (AMD EPYC, Intel Xeon).", "r²SCAN+rVV10 single point on a slab in our DFT code, with a search for lower electronic states, 2 runs (76 to 94 atoms): 201 to 629 s each on 16 vCPUs (AMD EPYC, Intel Xeon).", "optB88-vdW single point on a slab in our DFT code, with a search for lower electronic states, 2 runs (76 to 94 atoms): 87 to 106 s each on 16 vCPUs (AMD EPYC).", "RPBE single point on a slab in our DFT code, with a search for lower electronic states, 2 runs (76 to 94 atoms): 56 to 88 s each on 16 vCPUs (AMD EPYC, Intel Xeon).", "searches for saddles and their ends with a learned potential, and not DFT (94 atoms): 14 s on one shared H100.", "rev-vdW-DF2 force constants of an adsorbate by finite differences in our DFT code, 3 runs (94 atoms): 859 to 1,571 s each on 16 vCPUs (AMD EPYC, Intel Xeon)."]}